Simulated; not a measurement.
{"formula": "K2LiIrH6", "space_group": "P-3m1", "property": "orbital make-up of the electronic states", "method": {"name": "r²SCAN, with Löwdin's projections of the states", "program": "our DFT code", "known_error": "In our tests on 61 crystals, our DFT code and VASP agreed within 0.05 eV on a centre and 1 point on a share nine times in ten, but another choice of orbitals often changes a share by 10 to 60% of itself, and typically moves a centre by 0.1 eV, or by 0.3 for an early metal's d and 0.7 for a metal's p."}, "notes": ["Our DFT code projects the states on free atoms' orbitals, made orthogonal by Löwdin's method, and our own script averages over energy, so counts and shares are approximate.", "A shell's centre is the mean energy of the middle 80% of its filled states, over all its element's atoms, and its marks are the means around their 10% and 90% points. Its count includes its share of the bonds, so a formally empty shell has one too.", "Energies are from the valence-band top, and states are counted down to −12 eV, or −17 for K 3p. A shell may have gaps between its marks, so its centre is a mean and needn't be a level. Weight in a distant band can pull a mark far out, and the centre too.", "The shares of the highest filled and the lowest empty state are means over any states that are degenerate with them. Those within 0.3 eV can differ, since a flatter band nearby can outweigh that state.", "These states are calculated without spin–orbit coupling, which would split Ir 5d.", "The remaining notes are on the crystal's structure and ground state.", "The gap in r²SCAN is typically 20 to 30% too narrow, by our tests.", "With spin–orbit coupling a gap in r²SCAN is usually too narrow, so it needn't be nearer the real one than the gap without."], "caution": "Some of these results are doubtful; see the notes after them.", "structure": {"cell": {"a": 5.724, "c": 4.919}, "sites": [["K", "2d", "1/3", "2/3", 0.2854], ["Li", "1a", 0, 0, 0], ["Ir", "1b", 0, 0, 0.5], ["H", "6i", 0.1381, 0.8619, 0.6984]], "relaxed_in": "r²SCAN", "starting_structure": "a calculated one from the Alexandria database"}, "values": {"filled_shells": {"K 3p": {"electrons_per_atom": 6.0, "centre_eV": -12.67, "lower_mark_eV": -12.8, "upper_mark_eV": -12.6}, "Ir 5d": {"electrons_per_atom": 8.2, "centre_eV": -1.06, "lower_mark_eV": -3.9, "upper_mark_eV": 0.0}, "H 1s": {"electrons_per_atom": 1.3, "centre_eV": -2.23, "lower_mark_eV": -4.9, "upper_mark_eV": -1.0}}, "shares_within_0.3_eV_of_the_valence_band_top_percent": {"Ir 5d": 96, "H 1s": 1, "the rest": 3}, "shares_within_0.3_eV_of_the_conduction_band_bottom_percent": {"H 1s": 29, "Ir 5d": 25, "the rest": 46}, "shares_of_the_highest_filled_state_percent": {"Ir 5d": 98, "the rest": 2}, "shares_of_the_lowest_empty_state_percent": {"Ir 5d": 27, "H 1s": 26, "the rest": 47}}, "ground_state": {"method": "r²SCAN", "program": "our DFT code", "energy_above_hull_meV_per_atom": 0, "magnetic_order": "none"}, "notes_on_the_results": {"notes": ["The highest energy at which K 3p holds most of the states is −12.53 eV, and the next band begins 6.80 eV above that.", "The rest of the states lies in shells that aren't named, such as most elements' outer s, or in no orbital, as between the atoms. At the conduction-band bottom it is so large that the named shells are a poor description. Most metals' empty p shells aren't projected on, so their neighbours' counts and shares take in part of that weight."]}, "run_times": {"this_property": ["Our DFT code, r²SCAN single point with density of states (10 atoms, 5×5×5 k-mesh, 11×11×11 k-mesh for the density of states): 4 s on 16 vCPUs (AMD EPYC)."]}}